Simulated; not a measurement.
{"formula": "Mg2Zr3PdPt2Al", "space_group": "Amm2", "property": "optical response and colour of a metal", "method": {"name": "r²SCAN", "program": "dft", "known_error": "In our tests on 21 metals, its reflectance near 633 nm missed the measured one by 4 percentage points in the median, but by 19 to 28 in copper, TiN and AuAl₂, and in an earlier test by 38 in VN."}, "notes": ["The spectrum is that of independent particles, without local fields or spin–orbit coupling. The free electrons' damping isn't calculated, but taken as 0.1 eV. The transitions between bands are smeared by 0.1 eV, and their lifetimes, which would smooth peaks and dips, are left out.", "A reflectance is a flat surface's at normal incidence, and the colour is that of its mirror reflection in daylight. They and ε are means over polarisations. The film is free-standing and has that mean ε, and the sunlight is AM1.5G. The sphere is far smaller than the wavelength, and a value for a range is a mean over photon energy.", "The lowest plasmon is taken as the first energy at which ε₁ rises through zero with an ε₂ under 2, or under 5 if that zero is sharp. The strongest peak of energy loss can lie far higher. Over 8 eV ε₁ often grazes zero, so the plasmon can be many eV wide, and another zero could have counted. Its energy hasn't been tested against measurement."], "structure": {"cell": {"a": 3.624, "b": 12.619, "c": 7.294}, "sites": [["Mg", "4d", 0, 0.1246, 0], ["Zr", "2b", 0.5, 0, 0.2949], ["Zr", "4e", 0.5, 0.2047, 0.6665], ["Pd", "2b", 0.5, 0, 0.8519], ["Pt", "4d", 0, 0.1649, 0.3764], ["Al", "2a", 0, 0, 0.6161]], "relaxed_in": "r²SCAN", "starting_structure": "a calculated one from the Open Quantum Materials Database"}, "values": {"unscreened_plasma_energy_of_free_electrons_eV": 3.46, "least_unscreened_plasma_energy_over_polarisations_eV": 2.43, "polarisation_of_plasmon_and_onset": "along a", "lowest_plasmon_eV": 14.93, "interband_onset_eV": null, "reflectance_percent": {"450 nm": 51, "550 nm": 59, "633 nm": 62, "650 nm": 62}, "permittivity_at_633_nm": {"ε1": -6.6, "ε2": 24}, "interband_ε2": {"0.5 eV": 76, "0.75 eV": 28, "1 eV": 29, "1.25 eV": 32, "1.5 eV": 36, "2 eV": 23, "3 eV": 11, "5 eV": 8.4}, "plasmonic_quality_−ε1/ε2_at_633_nm": 0.27, "colour_CIELAB": {"L*": 81, "a*": 0, "b*": 7, "C*": 7}, "sunlight_absorbed_by_an_opaque_piece_percent": 40, "daylight_through_a_10_nm_film_percent": 23, "width_of_hyperbolic_range_eV": 0.0, "absorption_of_a_small_sphere_in_water_um2_per_um3": {"400 to 700 nm": 17, "700 to 1350 nm": 4.2}, "mean_interband_ε2_from_800_to_2500_nm": 36}, "ground_state": {"method": "r²SCAN", "program": "dft", "energy_above_hull_meV_per_atom": 19, "magnetic_order": "none"}, "notes_on_the_results": {"notes": ["The free electrons' plasma energy is 3.46 eV (4.9 along a, 2.4 along b and 2.4 along c). The plasmon is given for light polarised along a, where the crystal conducts best. That polarisation's ε₁ first rises through zero at 1.28 eV, but with an ε₂ of 27 that is too damped to count as a plasmon. The lowest zero that is sharp, or has little loss, is the plasmon at 14.93 eV.", "Up to 8 eV, the mean ε₂ of the transitions between bands has local peaks of 36 at 1.5 eV and 6.3 at 7.2 eV. For light polarised along a, the ε₂ of the transitions between bands is already over 1 at 0.3 eV, the lowest energy that is looked at, so no onset is given. A clear window, in which it stays under 1 just above the plasmon, is looked for only where the plasmon lies under 5 eV.", "At 633 nm, depending on the polarisation, it reflects 57% along a, 63% along b and 65% along c, a contrast of 7 points by the unrounded values.", "The absorption of a small sphere of it in water has no strong, clear peak between 0.5 and 5 eV, but rises to 59 μm² per μm³ by 5 eV. The sphere's plasmon needs ε₁ near −3.5 and a small ε₂.", "From 2.55 eV to 3.28 eV, ε₁ is negative for one polarisation and positive for another, and that is the widest of several such stretches. But to count as hyperbolic it has to be larger in size than ε₂ in both, and no such range is 0.05 eV wide. Within that stretch it comes nearest at 2.72 eV, where ε is 2.5 + 14i along a, −3.5 + 12i along b and −5.4 + 12i along c."]}, "run_times": {"this_property": ["r²SCAN single point with independent-particle optics (9 atoms, 360 k-points, 90-point k-mesh for the optics, 138 bands, k·p interpolation between the k-points): 1.7 min on 4 vCPUs (AMD EPYC)."]}}